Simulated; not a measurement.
{"formula": "Ta3W2Ru", "space_group": "P4/mmm", "property": "Bader charges", "method": {"name": "r²SCAN, with Bader's analysis of the density", "program": "our DFT code", "known_error": "In our tests on over 100 crystals, our DFT code's and VASP's mean charges of an element differed by 0.01 e in the median, and by about 0.3 e at most, in perchlorates, where our DFT code's match a calculation with all the electrons."}, "notes": ["Sites are numbered by element in the order of the structure's list, and are given only where an element's atoms differ by 0.05 e or more.", "A Bader charge is not an oxidation state: in a salt it's usually smaller, and in an alloy it also counts how the atoms share the space.", "Our own script averages the atoms' charges, and gives any maximum of the density on a bond between two like atoms of a non-metal or metalloid to those atoms.", "Electrons between the atoms, as in an electride, count as an atom's unless the density has a maximum there.", "The values leave out spin–orbit coupling."], "structure": {"cell": {"a": 3.2, "c": 9.646}, "sites": [["Ta", "1a", 0, 0, 0], ["Ta", "2g", 0, 0, 0.3343], ["W", "2h", 0.5, 0.5, 0.1693], ["Ru", "1d", 0.5, 0.5, 0.5]], "relaxed_in": "r²SCAN", "starting_structure": "a calculated one from the Open Quantum Materials Database"}, "values": {"mean_charges_e": {"Ta": 0.89, "W": -0.72, "Ru": -1.22}, "charges_of_unlike_sites_e": {"Ta1": 0.76, "Ta2": 0.95}, "mean_basin_volumes_Å3": {"Ta": 14.2, "W": 18.6, "Ru": 18.8}}, "ground_state": {"method": "r²SCAN", "program": "our DFT code", "energy_above_hull_meV_per_atom": 11, "magnetic_order": "none"}, "run_times": {"this_property": ["Our DFT code, r²SCAN single point with Bader charges (6 atoms, 864 k-points): 31 s on 4 vCPUs (AMD EPYC)."]}}